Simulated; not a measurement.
{"formula": "Ag3Sn", "space_group": "Fm-3m", "property": "relaxed structure and formation energy", "method": {"name": "r²SCAN", "program": "dft", "known_error": "On alloys and other crystals with few anions or none in our tests, it missed measured formation enthalpies by 0.05 eV per atom and volumes by 1.5% on average. Its competing phases and elements may have used one too. Put on one zero, their energies agreed within 0.13 meV per atom in nine of ten, but about one magnetic run in fifty ended in another state."}, "notes": ["A learned potential took the relaxation's first steps, and DFT finished it. No distortion of lower symmetry was looked for, except any that an order of spins or orbitals brings, so the crystal may be unstable against one.", "The values with spin–orbit coupling rest on a further run, with no atom moved. All the others leave it out.", "The hull is built from a list of measured and predicted phases of these elements, in the same method. Most of those were relaxed by a learned potential and then loosely by DFT, which in a few left the potential's cell as it was.", "In our tests the cohesive energies of 22 transition metals missed by 0.4 eV per atom on average, and a compound carries its elements' errors in proportion.", "The states at the Fermi level are averaged over about 0.1 eV.", "A label such as Ag1 counts that element's sites, in the structure's order.", "The formation energy is relative to fcc Ag and grey Sn.", "r²SCAN puts grey tin, the reference for Sn, about 0.1 eV per atom too far below white tin, the metal (against the real difference in Mehl et al., arXiv:2010.07168). So a metal's formation energy can be about 0.1 eV too high for each Sn atom, as our fit to measured intermetallics also finds, with a wide scatter. That changes its energy above the hull only where elemental Sn is a competing phase."], "caution": "Some of these results are doubtful; see the notes after them.", "structure": {"cell": {"a": 6.723}, "sites": [["Ag", "4a", 0, 0, 0], ["Ag", "8c", 0.25, 0.25, 0.25], ["Sn", "4b", 0.5, 0.5, 0.5]], "relaxed_in": "r²SCAN", "before_relaxation": {"source": "a calculated one from the Alexandria database", "space_group": "Fm-3m", "cell": {"a": 6.794}, "sites": [["Ag", "4a", 0, 0, 0], ["Ag", "8c", 0.25, 0.25, 0.25], ["Sn", "4b", 0.5, 0.5, 0.5]]}}, "values": {"formation_energy_eV_per_atom": 0.055, "energy_above_hull_meV_per_atom": 55, "cohesive_energy_eV_per_atom": 2.91, "band_gap_eV": 0.0, "states_at_fermi_level_per_eV_per_atom": 0.22, "unenhanced_sommerfeld_coefficient_mJ_per_K2_per_mol_of_atoms": 0.52, "density_g_per_cm3": 9.67, "volume_Å3_per_atom": 18.99, "magnetic_order": "none", "formation_energy_with_spin_orbit_eV_per_atom": 0.058, "band_gap_with_spin_orbit_eV": 0.0, "states_at_fermi_level_with_spin_orbit_per_eV_per_atom": 0.22, "dimensions_of_bonding": 3, "is_polar": false, "nearest_neighbours_Å": {"Ag–Ag": 2.91, "Ag–Sn": 2.91}, "neighbours": {"Ag1": "8 Ag at 2.91 Å and 6 Sn at 3.36 Å", "Ag2": "10 Ag (4 at 2.91 and 6 at 3.36 Å) and 4 Sn at 2.91 Å", "Sn": "14 Ag (8 at 2.91 and 6 at 3.36 Å)"}, "lowest_mixture_of_other_formulas": [{"formula": "Ag", "share_of_atoms": 0.75}, {"formula": "Sn", "share_of_atoms": 0.25}], "energy_above_that_mixture_meV_per_atom": 55}, "measured": ["Measured on Ag3Sn (Pmmn): band gap 0 eV (a metal, no gap).", "Measured on Ag3Sn (Cu3Ti type (oP8), Pmmn): density 9.93 g/cm³.", "Measured on Ag3Sn (Pmmn): formation enthalpy -18.8 kJ/mol (extrapolated from measurements at 327 to 427 K, at 298 K, by electromotive force measurements).", "Measured on Ag3Sn (Pmmn): formation enthalpy -16.8 kJ/mol, or -0.0435 eV/atom (298 K).", "Measured on Ag3Sn (Pmmn): volume 18.49 Å³/atom (diffraction)."], "notes_on_the_results": {"notes": ["In a separate calculation of its elastic constants at 0 K, a strain lowered the structure's energy, so it came out mechanically unstable. These values are for it undistorted.", "Another structure of this formula, one built by analogy in space group Cmcm, lies 37 meV per atom below the crystal. That structure has a formation energy of 0.018 eV per atom and 18.9 Å³ per atom, and is listed with 32 atoms in its primitive cell. On its own mesh of k-points, that structure's gap is zero in r²SCAN.", "Another structure of this formula, a measured one (COD 9011118) in space group Pmmn, lies 35 meV per atom below the crystal.", "No lower state came from starting with parallel spins."]}, "run_times": {"relaxation_and_ground_state": ["The learned potential PET-MAD, first guess at the structure, which DFT may not use (4 atoms): 16 s on 4 vCPUs (AMD EPYC).", "r²SCAN single point, 4 runs (4 atoms): from 5 s (432 k-points, light settings) to 6 s (432 k-points, spin-polarised, light settings) on 4 vCPUs (AMD EPYC), summing to 23 s.", "r²SCAN relaxation, 2 runs (4 atoms): 7 s (8×8×8 k-mesh, 4 steps) and 14 s (14×14×14 k-mesh, 5 steps) on 4 vCPUs (AMD EPYC).", "r²SCAN single point with band energies (4 atoms, 8×8×8 k-mesh, bands at 108 k-points): 8 s on 4 vCPUs (AMD EPYC).", "r²SCAN single point with density of states (4 atoms, 12×12×12 k-mesh): 7 s on 4 vCPUs (AMD EPYC).", "r²SCAN+SOC single point with density of states (4 atoms, 12×12×12 k-mesh): 8 s on 16 vCPUs (AMD EPYC).", "Together these used 7.1 vCPU-minutes."]}}